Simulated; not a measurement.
{"formula": "Ca3FeCl8", "space_group": "C222", "property": "band gap", "method": {"name": "HSE06, without phonons or spin–orbit coupling", "program": "dft", "known_error": "In our tests on 44 magnetic insulators of 3d metals, HSE06 missed the measured gap, mostly an edge of absorption, by 0.7 eV on average, and was usually too wide."}, "notes": ["The least direct gap is taken within one spin.", "Excitations within a partly filled d shell can absorb light far below this gap.", "Coordinates of k are in the reciprocal axes of the conventional cell.", "The remaining notes are on the crystal's structure and ground state.", "r²SCAN+U+rVV10 can choose the wrong magnetic order, or give one to a crystal that really has none."], "caution": "The crystal's structure or ground state is in some doubt; see the notes after the results.", "structure": {"cell": {"a": 7.595, "b": 11.363, "c": 7.688}, "sites": [["Ca", "2a", 0, 0, 0], ["Ca", "4k", 0.25, 0.25, 0.7468], ["Fe", "2d", 0, 0, 0.5], ["Cl", "4g", 0, 0.2391, 0], ["Cl", "4h", 0, 0.2164, 0.5], ["Cl", "8l", 0.2367, 0.0106, 0.7339]], "relaxed_in": "r²SCAN+U+rVV10 (U = 2.5 eV on Fe)", "starting_structure": "a calculated one from the Alexandria database"}, "values": {"band_gap_eV": 3.98, "gap_type": "indirect", "valence_top_at": "zone-boundary point k = (0.5, 0.5, 0.5)", "conduction_bottom_at": "zone-boundary point k = (0, 1, 0)", "least_direct_gap_eV": 4.04, "least_direct_gap_at": "zone-boundary point k = (0, 1, 0.5)", "sizes_of_the_largest_moments_within_atomic_spheres_μB": {"Fe": 3.62}}, "ground_state": {"method": "r²SCAN+U+rVV10", "program": "dft", "energy_above_hull_meV_per_atom": 46, "band_gap_eV": 3.4, "magnetic_order": "ferromagnetic", "kind_of_order_is_decided_in_this_method": false}, "notes_on_the_results": {"notes": ["Both edges belong to the minority spin.", "The remaining notes are on the crystal's structure and ground state.", "The magnetic order is undecided, since the lowest states are too close to rank with confidence.", "The gap depends on the order: in r²SCAN+U+rVV10 and on the same k-points, another state, with opposed spins and no net moment, has a gap that is 0.08 eV wider."]}, "run_times": {"this_property": ["HSE06 single point with band energies (12 atoms, 3×3×3 k-mesh, bands at 6 k-points, spin-polarised): 29 s on 16 vCPUs (AMD EPYC)."]}}